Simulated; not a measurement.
{"step": "cyclo[CH2CH2CH2CH2CH2CH]* → cyclo[CH2CH2CH2CH2CHCH]* + H*", "face": "Al₃Ti(110)", "about": "Part of a network of reactions for the thermal atomic layer deposition of Al3Ti on itself. The slab was cut from the crystal at rev-vdW-DF2's lattice (a = 3.833, c = 8.610 Å), and is 8.1 Å thick, with its lowest 57% of atoms held and Al outermost. In rev-vdW-DF2 it had the lowest surface energy of 23 endings of 9 low-index faces that aren't polar, each in its smallest cell, at chemical potentials midway between those of the film's equilibria with its two neighbouring solids. In rev-vdW-DF2's tests of this slab with Cl, CO and an adatom, a finer k-mesh than the energies' moved an energy of adsorption by up to 0.03 eV (1.9%), a wider cell (where the site was the same) by 0.007 eV (0.5%), and more held layers by 0.07 eV (4.5%), where the percentages are of those energies' mean size.", "method": "Plane-wave PAW DFT in our DFT code. rev-vdW-DF2 made the structures and vibrations, from starts that learned potentials proposed, and r²SCAN+rVV10, optB88-vdW and RPBE are single points on those structures. optB88-vdW is close kin to rev-vdW-DF2, so their agreement shows little, and RPBE has no dispersion, so it binds large fragments too weakly. A star marks what is adsorbed. Each fragment is alone in its cell on a clean face, where a film that grows is crowded and rough. Energies are electronic, with no zero-point energy unless they say so. The slab is Al66Ti18, with its lowest 48 atoms held, in a cell of 1.40 nm² by 27.5 Å, with a dipole correction. Its k-mesh is 2×2 shifted for structures and 3×3 shifted for energies, which are extrapolated from a Gaussian smearing of 0.2 eV. Each energy had a search for lower electronic states. rev-vdW-DF2's also tested for a magnet, and the other methods have spin only where it found one. Wavenumbers are with the slab held still, so by the reduced mass the stretch of a bond to one of its atoms is too low, by up to about half where that atom is much the lighter. Reactants and products are each at their lowest found, and apart, from runs that aren't among those timed here. Atoms count as bonded within 1.22 times the sum of their covalent radii plus 0.1 Å, and hollows of different stacking aren't told apart.", "search": "The learned potential PET-MAD began 18 scans and 40 guesses with the bonds half made, and refined the lowest, which it also tried at 24 other places. Another learned potential climbed from 32 copies of the lowest tops. DFT tried 4 of the lowest paths, and a lower one may exist. Moves between sites and conformers are taken to be faster than the step. One calculator jumped between all these structures, which is the likely cause of any warning on its trajectory's energy.", "known_errors": ["Against 15 barriers of small molecules on Ru, Rh, Ir and NiAl, derived from measurements (three are those of functionals that match molecular beams, one of them RPBE), the mean absolute error was 0.41 eV (46% of the mean size) in rev-vdW-DF2, 0.50 (55%) in r²SCAN+rVV10, 0.35 (39%) in optB88-vdW and 0.16 (18%) in RPBE. On average rev-vdW-DF2 put the 7 from the gas 0.56 eV (77%) too low, the 5 splittings on the surface 0.29 eV (31%) too low and the 3 recombinations 0.28 eV (22%) too high. In rev-vdW-DF2, 29 differences between them of over 0.2 eV (0.87 on average) were 58% off, and 86% had the right sign. So rev-vdW-DF2 missed our pass mark (0.2 eV and 25%, with differences under 50% off and 85% right in sign). RPBE met it. Trends between faces are barely tested. No measured case had a halogen, a precursor or a large ligand, or was on Mo or a silicide.", "A random 162 steps were searched again on PET-MAD alone, about three times as hard and from another seed. In rev-vdW-DF2 its top was over 0.1 eV lower (about 14% of a typical barrier) in 24, and that much higher in 11. Only 10 of the lower ones were converged saddles that lead to the products, and those were at most 0.5 eV lower.", "As a test of the program alone, VASP made r²SCAN+rVV10 single points on the same structures for 1099 steps of smaller fragments without spin. Its barriers differed from our DFT code's by a mean 0.004 eV (0.6% of their mean size), and by at most 0.03."], "outcome": "The top is a saddle that was converged on DFT's forces, with a negative curvature along its mode. DFT relaxations from its two sides gave the structures before and after it. Those could stop at 0.05 eV/Å, so either may be a shelf and no true minimum.", "top_above_the_reactants_eV": {"rev-vdW-DF2": 1.22, "r²SCAN+rVV10": 1.27, "optB88-vdW": 1.29, "RPBE": 1.36, "range": "0.14 eV, 11% of their mean size (0.07 eV without RPBE)"}, "reaction_energy_eV": {"rev-vdW-DF2": 0.39, "r²SCAN+rVV10": 0.38, "optB88-vdW": 0.41, "RPBE": 0.39, "range": "0.03 eV, 8% of their mean size (0.03 eV without RPBE)", "signs": "agree"}, "rates": {"about": "By transition-state theory, at kT/h over the highest in free energy of the top and the two sides, with no tunnelling, diffusion or count of equivalent paths. Where two fragments meet, a constant is per site, and is to be multiplied by both coverages. The adsorbate's atoms vibrate harmonically on a rigid slab, with imaginary modes and those under 50 cm⁻¹ raised to that, which understates the entropy of what is loosely bound.", "°C": [200, 300, 400], "forward": {"rev-vdW-DF2_zero_point_change_to_the_top_eV": -0.18, "rev-vdW-DF2_prefactor_over_the_top_at_300_°C_per_s": "1.1e+13", "log10_rate_constant_per_s": {"rev-vdW-DF2": [2.0, 4.0, 5.4], "r²SCAN+rVV10": [1.4, 3.5, 5.0], "optB88-vdW": [1.2, 3.3, 4.8], "RPBE": [0.5, 2.7, 4.3], "range": [1.5, 1.3, 1.1], "range_without_RPBE": [0.8, 0.7, 0.6]}}, "backward": {"rev-vdW-DF2_zero_point_change_to_the_top_eV": -0.05, "rev-vdW-DF2_prefactor_over_the_top_at_300_°C_per_s": "1.6e+12", "log10_rate_constant_per_s": {"rev-vdW-DF2": [3.9, 5.4, 6.5], "r²SCAN+rVV10": [3.3, 4.9, 6.0], "optB88-vdW": [3.4, 5.0, 6.1], "RPBE": [2.5, 4.2, 5.4], "range": [1.4, 1.2, 1.1], "range_without_RPBE": [0.6, 0.5, 0.5]}}}, "in_rev-vdW-DF2": {"apart": {"cyclo[CH2CH2CH2CH2CH2CH]*": "C to 1 Al", "cyclo[CH2CH2CH2CH2CHCH]*": "no bond to the slab", "H*": "H to 2 Al and 1 Ti"}, "along_the_path": {"before": {"eV_against_the_top_on_the_structures_mesh": -1.23, "parting_C3–H4_Å": 1.1, "bonded": "C to 1 Al"}, "top": {"eV_against_the_top_on_the_structures_mesh": 0.0, "parting_C3–H4_Å": 1.59, "bonded": "C to 1 Al; H to 1 Ti"}, "after": {"eV_against_the_top_on_the_structures_mesh": -0.76, "parting_C3–H4_Å": 2.75, "bonded": "H to 2 Al and 1 Ti"}}, "at_the_top": {"bonds_to_the_slab_Å": {"C1–Al(s)": [2.14], "H4–Ti(s)": [2.01]}, "own_bonds_Å": {"C1–C3": 1.44, "C3–C6": 1.51, "C6–C9": 1.53, "C9–C12": 1.53, "C1–C15": 1.53, "C12–C15": 1.53}, "bader_charge_e": -0.82, "bader_charges_e": {"C1": -0.45, "C3": -0.06, "C6": 0.03, "C9": 0.05, "C12": 0.04, "C15": 0.05}, "work_function_eV": {"clean": 4.3, "with_it": 3.89}, "d_band_centre_of_the_bonded_atoms_when_clean_eV": 1.23, "largest_move_of_a_slab_atom_Å": 0.19, "wavenumbers_cm-1": "919i 43 52 72 97 148 180 275 319 393 439 472 625 716 785 812 833 870 890 891 961 983 1019 1044 1068 1080 1112 1142 1193 1228 1249 1292 1298 1309 1328 1339 1380 1407 1429 1436 1445 2794 2865 2891 2918 2923 2960 2966 2970 2985 3014", "structure_Å": "C1 0.00 0.00 2.32; H2 1.08 -0.16 2.46; C3 -0.74 -1.23 2.25; H4 -1.10 -1.48 0.71; H5 -0.16 -2.15 2.27; C6 -2.15 -1.30 2.81; H7 -2.34 -2.33 3.17; H8 -2.89 -1.14 2.00; C9 -2.41 -0.25 3.89; H10 -3.48 -0.29 4.17; H11 -1.83 -0.48 4.80; C12 -2.03 1.13 3.37; H13 -2.32 1.92 4.08; H14 -2.60 1.34 2.43; C15 -0.53 1.21 3.09; H16 0.00 1.25 4.06; H17 -0.28 2.15 2.57; Al(s) -0.05 0.19 0.19; Ti(s) -1.38 -1.97 -1.22"}}, "run_times": ["a search for a fragment's poses with the learned potential PET-MAD (101 atoms): 456 s on 16 vCPUs (AMD EPYC).", "a search for a step's saddles with the learned potential PET-MAD (101 atoms): 1,602 s on 16 vCPUs (AMD EPYC).", "rev-vdW-DF2 search for a saddle and its ends in our DFT code, with the learned potential PET-MAD choosing the steps, 2 runs (101 atoms): 475 to 620 s each on 16 vCPUs (AMD EPYC, Intel Xeon).", "rev-vdW-DF2 relaxation of a slab in our DFT code (84 atoms): 22 s on 16 vCPUs (AMD EPYC).", "rev-vdW-DF2 single point on a slab in our DFT code, with a search for lower electronic states, 3 runs (84 to 101 atoms): 15 to 351 s each on 16 vCPUs (AMD EPYC).", "r²SCAN+rVV10 single point on a slab in our DFT code, with a search for lower electronic states, 2 runs (84 to 101 atoms): 85 to 137 s each on 16 vCPUs (AMD EPYC).", "optB88-vdW single point on a slab in our DFT code, with a search for lower electronic states, 2 runs (84 to 101 atoms): 29 to 38 s each on 16 vCPUs (AMD EPYC).", "RPBE single point on a slab in our DFT code, with a search for lower electronic states, 2 runs (84 to 101 atoms): 21 to 56 s each on 16 vCPUs (AMD EPYC, Intel Xeon).", "searches for saddles and their ends with a learned potential, and not DFT (101 atoms): 20 s on one shared H100.", "rev-vdW-DF2 force constants of an adsorbate by finite differences in our DFT code, 3 runs (101 atoms): 405 to 484 s each on 16 vCPUs (AMD EPYC)."]}